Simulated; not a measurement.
{"formula": "AgIn5Se8", "space_group": "P-42m", "property": "orbital make-up of the electronic states", "method": {"name": "r²SCAN+rVV10, with Löwdin's projections of the states", "program": "our DFT code", "known_error": "In our tests on 61 crystals, our DFT code and VASP agreed within 0.05 eV on a centre and 1 point on a share nine times in ten, but another choice of orbitals often changes a share by 10 to 60% of itself, and typically moves a centre by 0.1 eV, or by 0.3 for an early metal's d and 0.7 for a metal's p."}, "notes": ["Our DFT code projects the states on free atoms' orbitals, made orthogonal by Löwdin's method, and our own script averages over energy, so counts and shares are approximate.", "A shell's centre is the mean energy of the middle 80% of its filled states, over all its element's atoms, and its marks are the means around their 10% and 90% points. Its count includes its share of the bonds, so a formally empty shell has one too.", "Energies are from the valence-band top, and states are counted down to −12 eV, or −17 for In 5s, In 5p and Se 4p. A shell may have gaps between its marks, so its centre is a mean and needn't be a level. Weight in a distant band can pull a mark far out, and the centre too.", "The shares of the highest filled and the lowest empty state are means over any states that are degenerate with them. Those within 0.3 eV can differ, since a flatter band nearby can outweigh that state.", "The rest of the states lies in shells that aren't named, such as most elements' outer s, or in no orbital, as between the atoms. Most metals' empty p shells aren't projected on, so their neighbours' counts and shares take in part of that weight.", "These states are calculated without spin–orbit coupling, which would split In 5p and Se 4p.", "The remaining notes are on the crystal's structure and ground state.", "A real form can lie above another if it is made at high pressure or temperature. DFT can also misrank two forms, as r²SCAN puts rutile above anatase, and hcp Co above bcc.", "r²SCAN+rVV10 puts Cu's and Ag's filled d levels too high, so such a compound's gap is typically 0.6 to 1.1 eV too narrow, and can close."], "caution": "Some of these results are doubtful; see the notes after them.", "structure": {"cell": {"a": 5.798, "c": 11.763}, "sites": [["Ag", "1a", 0, 0, 0], ["In", "1b", 0.5, 0.5, 0.5], ["In", "4m", 0, 0.5, 0.2453], ["Se", "4n", 0.225, 0.225, 0.3883], ["Se", "4n", 0.2754, 0.2754, 0.8836]], "relaxed_in": "r²SCAN+rVV10", "starting_structure": "a measured one from the Crystallography Open Database"}, "values": {"filled_shells": {"Ag 4d": {"electrons_per_atom": 9.8, "centre_eV": -2.95, "lower_mark_eV": -3.8, "upper_mark_eV": -1.0}, "In 5s": {"electrons_per_atom": 1.0, "centre_eV": -6.3, "lower_mark_eV": -12.5, "upper_mark_eV": -3.9}, "In 5p": {"electrons_per_atom": 1.6, "centre_eV": null, "lower_mark_eV": null, "upper_mark_eV": -1.8}, "Se 4p": {"electrons_per_atom": 4.5, "centre_eV": -2.71, "lower_mark_eV": -5.4, "upper_mark_eV": -0.8}}, "shares_within_0.3_eV_of_the_valence_band_top_percent": {"Se 4p": 79, "Ag 4d": 15, "In 5p": 3, "In 5s": 1, "the rest": 3}, "shares_within_0.3_eV_of_the_conduction_band_bottom_percent": {"In 5s": 40, "Se 4p": 38, "In 5p": 2, "Ag 4d": 1, "the rest": 19}, "shares_of_the_highest_filled_state_percent": {"Se 4p": 81, "Ag 4d": 15, "In 5p": 1, "In 5s": 1, "the rest": 2}, "shares_of_the_lowest_empty_state_percent": {"In 5s": 44, "Se 4p": 34, "Ag 4d": 1, "the rest": 22}}, "ground_state": {"method": "r²SCAN+rVV10", "program": "our DFT code", "energy_above_hull_meV_per_atom": 6, "magnetic_order": "none"}, "notes_on_the_results": {"notes": ["Part of In 5p lies far down, among the s bands, which pull its lower mark down to −13.1 eV, and can pull its centre too, which comes out at −5.39 eV, so neither is given as a value.", "At the conduction-band bottom the band is so light that few k-points lie near it, so the shares within 0.3 eV of it may be off by 10 points.", "The remaining notes are on the crystal's structure and ground state.", "The crystal lies 6 meV per atom above another structure of this formula, one built by analogy with a form of AgIn₅S₈, in space group F-43m."]}, "run_times": {"this_property": ["Our DFT code, r²SCAN+rVV10 single point with density of states (14 atoms, 75 k-points, 500-point k-mesh for the density of states): 38 s on 16 vCPUs (AMD EPYC)."]}}